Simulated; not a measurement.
{"formula": "Sc4GaSnN2", "space_group": "P-6m2", "property": "orbital make-up of the electronic states", "method": {"name": "r²SCAN, with Löwdin's projections of the states", "program": "our DFT code", "known_error": "In our tests on 61 crystals, our DFT code and VASP agreed within 0.05 eV on a centre and 1 point on a share nine times in ten, but another choice of orbitals often changes a share by 10 to 60% of itself, and typically moves a centre by 0.1 eV, or by 0.3 for an early metal's d and 0.7 for a metal's p."}, "notes": ["Our DFT code projects the states on free atoms' orbitals, made orthogonal by Löwdin's method, and our own script averages over energy, so counts and shares are approximate.", "A shell's centre is the mean energy of the middle 80% of its filled states, over all its element's atoms, and its marks are the means around their 10% and 90% points. Its count includes its share of the bonds, so a formally empty shell has one too.", "What a shell has below the lowest energy that is counted, as in the 2s bands of N, O and F, is left out, so its count can be short.", "Energies are from the Fermi level, and states are counted down to −12 eV, or −17 for Ga 4s and Sn 5s. A shell may have gaps between its marks, so its centre is a mean and needn't be a level. Weight in a distant band can pull a mark far out, and the centre too.", "Densities of states are of both spins, and are converged to about 5%, except beside narrow peaks and in dips. Those at the Fermi level are averaged over about 0.1 eV, so beside a steep edge they take in its tail.", "The rest of the states lies in shells that aren't named, such as most elements' outer s, or in no orbital, as between the atoms. Most metals' empty p shells aren't projected on, so their neighbours' counts and shares take in part of that weight.", "The d shell of Sc is wide enough to take in part of the neighbours' states, so its weight in the filled states and at the Fermi level can be too high.", "These states are calculated without spin–orbit coupling, which would split Sn 5p."], "values": {"filled_shells": {"Sc 3d": {"electrons_per_atom": 1.7, "centre_eV": -2.52, "lower_mark_eV": -5.1, "upper_mark_eV": -0.2}, "Ga 4s": {"electrons_per_atom": 1.3, "centre_eV": -5.61, "lower_mark_eV": -7.9, "upper_mark_eV": -2.9}, "Ga 4p": {"electrons_per_atom": 2.3, "centre_eV": -1.81, "lower_mark_eV": -5.9, "upper_mark_eV": -0.5}, "Sn 5s": {"electrons_per_atom": 1.5, "centre_eV": -7.49, "lower_mark_eV": -10.2, "upper_mark_eV": -3.2}, "Sn 5p": {"electrons_per_atom": 2.9, "centre_eV": -2.99, "lower_mark_eV": -7.3, "upper_mark_eV": -1.2}, "N 2p": {"electrons_per_atom": 4.2, "centre_eV": -4.16, "lower_mark_eV": -5.1, "upper_mark_eV": -3.4}}, "states_at_the_fermi_level_per_eV_per_atom": 0.43, "mean_states_per_eV_per_atom_in_ranges_from_the_fermi_level": {"−1.5 to 0 eV": 0.41, "−0.3 to 0 eV": 0.5, "0 to 0.3 eV": 0.36, "0 to 1.5 eV": 0.41}, "shares_at_the_fermi_level_percent": {"Sc 3d": 78, "Ga 4p": 10, "Sn 5p": 5, "N 2p": 2, "Ga 4s": 1, "Sn 5s": 1, "the rest": 4}, "states_at_the_fermi_level_per_eV_per_atom_of_its_element": {"Sc 3d": 0.68, "Ga 4s": 0.03, "Ga 4p": 0.34, "Sn 5s": 0.018, "Sn 5p": 0.16, "N 2p": 0.028}}, "structure": {"cell": {"a": 3.26, "c": 14.197}, "sites": [["Sc", "2g", 0, 0, 0.3285], ["Sc", "2h", "1/3", "2/3", 0.1587], ["Ga", "1a", 0, 0, 0], ["Sn", "1d", "1/3", "2/3", 0.5], ["N", "2i", "2/3", "1/3", 0.246]], "relaxed_in": "r²SCAN", "starting_structure": "a calculated one from the Open Quantum Materials Database"}, "ground_state": {"method": "r²SCAN", "program": "our DFT code", "energy_above_hull_meV_per_atom": 72, "magnetic_order": "none"}, "notes_on_the_results": {"notes": ["Within 1.5 eV of the Fermi level the density of states, per eV and atom and averaged over about 0.1 eV, is highest (0.59) at the upper end of that range. Within 1.5 eV of the Fermi level it is lowest (0.29) at −0.60 eV."]}, "run_times": {"this_property": ["Our DFT code, r²SCAN single point with density of states (8 atoms, 507 k-points, 2,645-point k-mesh for the density of states): 50 s on 4 vCPUs (AMD EPYC)."]}}